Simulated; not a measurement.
{"formula": "CuGaSe2", "space_group": "I-42d", "property": "point defect", "of": {"defect": "Cu vacancy"}, "method": {"name": "r²SCAN supercell at one k-point, searched from several starting structures in PBEsol, corrected for its size, and set against HSE06's band edges, with the energies of the states that are stable or nearly so from a larger supercell of 128 atoms", "program": "VASP 6.6.1, with our DFT code for the band edges and the permittivity, and pydefect 0.10.1 for the correction", "known_error": "This sort of defect wasn't checked systematically, but donors' levels deeper than 0.1 eV were 0.4 eV from measured ones on average, and anion vacancies' 0.6 eV; formation energies were 0.5 eV off for Schottky and Frenkel pairs, nearly all in halides, and a like calculation of neutral oxygen vacancies was 0.8 eV off; those tests had no larger supercell."}, "notes": ["Charges from +1 to −1 were calculated, in a supercell of 48 atoms whose images lie 10.5 Å apart. There, at one mean-value k-point, away from Γ, VASP relaxed six defect structures with PBEsol, and then, with r²SCAN, the best at each charge that the defect held. A relaxation stops, often at its first step in the second functional, once it is predicted to gain under 4 meV more in the first or 8 meV in the second, and that gain is counted. One that runs out of steps may have up to 50 meV left. The size correction (after Kumagai and Oba) uses a static permittivity of 11.7 to 12.5 by axis.", "The remaining notes are on the crystal's structure and ground state.", "r²SCAN puts Cu's and Ag's filled d levels too high, so such a compound's gap is typically 0.6 to 1.1 eV too narrow, and can close."], "values": {"host_band_gap_eV": 1.35, "stable_charges": [0, -1], "transition_levels": [{"charges": "0/-1", "above_valence_band_eV": 0.05, "below_conduction_band_eV": 1.3, "kind": "shallow acceptor"}], "formation_energy_with_fermi_level_at_valence_band_top_eV": {"0": 0.33, "-1": 0.38}, "formation_energy_with_fermi_level_in_mid_gap_eV": -0.3, "growth_for_these_energies": {"favours_the_defect": "most", "chemical_potentials_from_elements_at_0_K_eV": {"Cu": -0.54}, "in_equilibrium_with": ["elemental Se", "solid Ga₂Se₃ from the Materials Project"]}, "opposite_growth": {"chemical_potentials_from_elements_at_0_K_eV": {"Cu": 0.0}, "in_equilibrium_with": ["elemental Cu"], "adds_to_formation_energy_eV": 0.54}}, "structure": {"cell": {"a": 5.608, "c": 11.099}, "sites": [["Cu", "4a", 0, 0, 0], ["Ga", "4b", 0, 0, 0.5], ["Se", "8d", 0.2464, 0.25, 0.125]], "relaxed_in": "r²SCAN", "starting_structure": "a measured one from the Crystallography Open Database"}, "ground_state": {"method": "r²SCAN", "program": "our DFT code", "energy_above_hull_meV_per_atom": 0, "magnetic_order": "none"}, "notes_on_the_results": {"notes": ["Aligned by the mean electrostatic potential, HSE06's valence-band top lies 0.58 eV below r²SCAN's, and its conduction-band bottom 0.21 eV above r²SCAN's, whose gap is 0.56 eV with the supercell's settings. Unless it is said below, a deep level stays put while those edges move, so its depth changes by that edge's shift.", "With r²SCAN, VASP also relaxed the states that are stable or nearly so in a larger supercell, of 128 atoms whose images lie 15.8 Å apart, and corrected them likewise. That changed their energies by +0.02 eV at −1. The results include those changes, while the structures and any other state's energy are the first cell's. Counting from the valence-band top, the first cell alone gave (0/−1) shallow, about 0.048 eV from the valence-band top by a hydrogen-like model.", "The level (0/−1) is shallow: no deeper state of its hole was found by a search that began in PBEsol, and a hydrogen-like model with a calculated band mass of 0.51 free-electron masses binds it by roughly 0.048 eV.", "At a charge of −1, its 4 nearest Se (at first 2.41 Å away) move about 0.1 Å inwards.", "With the Fermi level less than 0.97 eV below the conduction-band bottom its energy is below zero, so it would form until it had pushed the Fermi level back."]}, "run_times": {"this_property": ["Our DFT code, r²SCAN single point (8 atoms, 75 k-points): 12 s on 4 vCPUs (Intel Xeon).", "Our DFT code, HSE06 single point with band energies (8 atoms, 5×5×5 k-mesh, bands at 1 k-point): 2.5 min on 16 vCPUs (Intel Xeon).", "Our DFT code, r²SCAN single point with band energies (8 atoms, 5×5×5 k-mesh, bands at 4 k-points): 17 s on 4 vCPUs (Intel Xeon).", "Our DFT code, r²SCAN DFPT Γ-point phonons, permittivity and Born charges with their ground state (8 atoms, 245 k-points, 245-point k-mesh for the density and further k-points of its own for the field's response): 2.4 min on 16 vCPUs (Intel Xeon).", "pydefect, finite-size charge corrections, 6 runs: 1 to 3 s each on 4 vCPUs (AMD EPYC), summing to 12 s.", "Its runs, timed or not, include those on the perfect crystal, and any on an element, but not those behind its hull of competing phases."]}}